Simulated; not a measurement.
{"formula": "Ag3VSe4", "space_group": "P-43m", "property": "lattice thermal conductivity", "of": {"temperature_K": 300}, "method": {"name": "the phonons' Boltzmann equation with three-phonon, four-phonon and isotope scattering, and wave-like tunnelling between branches, on forces from r²SCAN+rVV10", "program": "The DFT code, phono3py 4.13 and FourPhonon 1.3, with our own scripts for the force constants", "known_error": "In our test of r²SCAN near 300 K on 7 crystals with such strongly damped phonons, it was typically a factor of 1.4 from the measured value, and mostly too low."}, "notes": ["The crystal is taken as perfectly ordered, and any mixing of its elements on one kind of site, as in a solid solution, would usually lower the conductivity, and greatly if their masses differ widely.", "The conductivity is a mean over directions, for the perfect lattice as it is at 0 K, whether or not that survives to this temperature.", "The force constants were fitted to the forces in 78 randomly displaced supercells, with Born charges found by perturbation theory with r²SCAN.", "The strongest bonds set the cubic forces' share, which says little of a loosely held atom.", "The carriers' medians are weighted by the heat that each mode carries, and that of the free path needn't be the product of the other two. These medians follow whichever modes still carry the heat, so more scattering can raise them.", "Branches are counted from the lowest at each wavevector.", "The phonons' mesh has 1,331 wavevectors, and a listed mode's share of the heat is that of all its equivalent wavevectors together. The modes nearest Γ also stand for the longer waves that the mesh misses, so their shares, and those of the lowest frequencies, depend on the mesh. The four-phonon rates are sampled at random, so the lifetime and share of a mode that is scattered mostly that way can be far off.", "Tunnelling between branches is in the conductivity, and is left out of the shares of the heat and of the medians.", "Wavevectors q are in the reciprocal axes of the conventional cell.", "The remaining notes are on the crystal's structure and ground state.", "r²SCAN+rVV10 puts Cu's and Ag's filled d levels too high, so such a compound's gap is typically 0.6 to 1.1 eV too narrow, and can close."], "caution": "Some of these results are doubtful; see the notes after them.", "values": {"conductivity_W_per_m_K": 1.2, "isotopically_pure_conductivity_W_per_m_K": 1.2, "conductivity_in_100_nm_grains_W_per_m_K": 0.87, "frequency_below_which_heat_is_carried_in_100_nm_grains_cm-1": {"50%": 20, "90%": 52}, "percent_of_heat_by_the_lowest_three_branches_in_100_nm_grains": 67, "lattice_thermal_diffusivity_mm2_per_s": 0.9, "isochoric_heat_capacity_MJ_per_m3_K": 1.39, "heat_carriers": {"median_free_path_nm": 36, "median_speed_km_per_s": 1.3, "median_lifetime_ps": 23, "percent_of_heat_capacity_that_carries_half_the_heat": 0.89}, "frequency_below_which_heat_is_carried_cm-1": {"50%": 17, "90%": 45}, "percent_of_heat_by_frequency_cm-1": {"0 to 10": 12, "10 to 20": 51, "20 to 30": 13, "30 to 40": 7, "40 to 50": 9, "50 to 60": 3, "60 to 70": 0, "70 to 80": 2, "over 80": 4}, "percent_of_heat_by_branch": {"1": 27, "2": 31, "3": 18, "4": 5, "5": 7, "6": 6, "7 to 24": 6}, "modes_that_carry_the_most_heat": [{"branch": 3, "at": "q = (1/11, 0, 0)", "equivalent_wavevectors": 6, "frequency_cm-1": 15, "speed_km_per_s": 2.9, "lifetime_ps": 62, "percent_of_heat": 6.8}, {"branch": 3, "at": "q = (1/11, 1/11, 0)", "equivalent_wavevectors": 12, "frequency_cm-1": 18, "speed_km_per_s": 2.3, "lifetime_ps": 40, "percent_of_heat": 5.0}, {"branch": 2, "at": "q = (2/11, 1/11, 0)", "equivalent_wavevectors": 24, "frequency_cm-1": 15, "speed_km_per_s": 2.0, "lifetime_ps": 34, "percent_of_heat": 4.7}, {"branch": 1, "at": "q = (1/11, 1/11, 0)", "equivalent_wavevectors": 12, "frequency_cm-1": 7, "speed_km_per_s": 0.96, "lifetime_ps": 190, "percent_of_heat": 4.0}, {"branch": 2, "at": "q = (1/11, 1/11, 0)", "equivalent_wavevectors": 12, "frequency_cm-1": 12, "speed_km_per_s": 1.7, "lifetime_ps": 63, "percent_of_heat": 3.9}, {"branch": 1, "at": "q = (1/11, 0, 0)", "equivalent_wavevectors": 6, "frequency_cm-1": 4, "speed_km_per_s": 0.84, "lifetime_ps": 380, "percent_of_heat": 3.6}, {"branch": 2, "at": "q = (1/11, 0, 0)", "equivalent_wavevectors": 6, "frequency_cm-1": 4, "speed_km_per_s": 0.84, "lifetime_ps": 380, "percent_of_heat": 3.6}, {"branch": 2, "at": "q = (2/11, 1/11, 1/11)", "equivalent_wavevectors": 24, "frequency_cm-1": 17, "speed_km_per_s": 1.5, "lifetime_ps": 37, "percent_of_heat": 2.9}], "heat_capacity_weighted_anharmonic_linewidth_percent_of_frequency": 4.5, "that_linewidth_without_four_phonon_scattering_percent": 2.9, "cubic_forces_at_classical_thermal_displacements_percent_of_harmonic": 22, "four_phonon_percent_of_heat_carrying_phonons_scattering": 42, "tunnelling_percent_of_conductivity": 7}, "structure": {"cell": {"a": 6.086}, "sites": [["Ag", "3c", 0, 0.5, 0.5], ["V", "1b", 0.5, 0.5, 0.5], ["Se", "4e", 0.2734, 0.2734, 0.2734]], "relaxed_in": "r²SCAN+rVV10", "starting_structure": "a calculated one, made by putting other elements into a structure from the Materials Project or the Crystallography Open Database and relaxing it with the learned potential PET-OMat"}, "ground_state": {"method": "r²SCAN+rVV10", "program": "dft", "energy_above_hull_meV_per_atom": 66, "magnetic_order": "none"}, "notes_on_the_results": {"notes": ["The conductivity would be 81% higher without four-phonon scattering, and 1% lower in the relaxation-time approximation.", "Our own correction for the longest sound waves, which phono3py's mesh samples poorly, gives 11% of the conductivity.", "The grains' walls are taken to scatter every phonon. The conductivity in grains includes 0.09 W/(m K) of tunnelling, which was calculated again with the walls' scattering added to the modes' widths.", "Tunnelling isn't calculated again for the mean values without four-phonon scattering and with one isotope of each element, but is held at 0.09 W/(m K).", "By the fitted force constants, the lowest optical mode at Γ is 29 cm⁻¹, with 72% of its kinetic energy on Ag and 28% on Se; and the lowest mode of the waves that double the cell, at X, is 12 cm⁻¹, moving the atoms mostly across the wavevector, with 52% of its kinetic energy on Ag and 43% on Se. Under 40 cm⁻¹ the fit can be off by tens of cm⁻¹, and can hide a weak instability. A mode can be low because its atoms are heavy, so these shares needn't show which atom is held most loosely.", "At 300 K its phonons are strongly damped. Heat then also shifts their frequencies, which is left out, and can change the value by a third or more.", "A separate calculation of its harmonic spectrum, by frozen waves, found no imaginary mode at its own wavevectors.", "The remaining notes are on the crystal's structure and ground state.", "The crystal's relaxation began in space group Cmm2 with 8 atoms in the primitive cell, and ended within 0.03 Å of the higher symmetry of space group P-43m."]}, "run_times": {"this_property": ["Drawing of randomly displaced supercells: 1 s on 4 vCPUs (AMD EPYC).", "r²SCAN+rVV10 single point, 66 runs: from 9 s (24 atoms, 12 k-points) to 26 s (40 atoms, 18 k-points) on 16 vCPUs, summing to 15 min.", "r²SCAN+rVV10 single point, 16 runs: from 15 s (24 atoms, 2×2×2 k-mesh) to 30 s (32 atoms, 6 k-points) on 4 vCPUs (AMD EPYC), summing to 6.4 min.", "r²SCAN DFPT permittivity and Born charges with their ground state (8 atoms, 96 k-points, further k-points of its own for the field's response): 31 s on 16 vCPUs (AMD EPYC).", "phono3py and FourPhonon, phonon Boltzmann transport with three-phonon scattering and randomly sampled four-phonon processes, after a fit of force constants to given forces (8 atoms, 1,331 three-phonon q-points): 53 s on 16 vCPUs (AMD EPYC).", "Together these used 4.9 vCPU-hours."]}}